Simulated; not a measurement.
{"step": "Si–H → bare Si + H in a nearby bond, in a cell of charge +1", "site": "a dangling bond on Si, backed by two Si and one O", "place": "0.6 Å into the Si from interface 2, the lower (001) face of Si under Al₂O₃", "stack": "Al₂O₃ on Si(001)", "series": ["H that leaves one passivated site, to end in a nearby bond (at H120, a dangling bond on Si, backed by two Si and one O) in a stack of Al₂O₃ on Si(001), by the charge", "the step X–H → bare X + H in a nearby bond, in a cell of charge +1 (X is the site's own atom), at the dangling bonds in a stack of Al₂O₃ on Si(001)"], "model": "The clean cell has 255 atoms and is 10.9 × 10.9 Å in the plane. It repeats 17 Å of Si and 15 Å of amorphous Al₂O₃, with no vacuum. The cell is a periodic stack of 17 Å of Si(001), at its own r²SCAN lattice in the plane, and 15 Å of amorphous Al₂O₃, of about 3.2 g/cm³. The channel's two faces have 24 Si–O and 4 Si–H bonds, and 2 Si–Si between their own atoms. The film has just enough oxygen to close every shell. The learned potentials NEP89 and PET-MAD melted the film and cooled it over about 110 ps, with restraints that kept the faces' chosen bonds, the layers and a small dipole, and kept it from crystallising. It was chosen from several such quenches for a clean gap and a weak field in the channel, in r²SCAN. r²SCAN made and undid 12 defects in it, to let it settle, and relaxed its atoms and its period. A real interface has many local structures, and this is only one model. The disorder of so small a cell leaves a built-in field of about 0.7 V/nm in the film, in HSE06, which shifts its levels with depth.", "method": "Plane-wave PAW DFT in our DFT code, with waves that fade out about a cutoff of 510 eV and end at 561, the one k-point (¼, ¼, ¼) and 0.01 eV of Gaussian smearing. A model of springs sketched routes for this step, with its possible partners and the sides from which they meet. A learned potential followed those, and proposed 4 routes. The meta-GGA r²SCAN took a single point at each one's top, and relaxed the ends of each, with all atoms free in a fixed lattice. It ran a climbing-image nudged elastic band of five inner images on 1 of them. The screened hybrid HSE06 then relaxed that route's ends and band again. The values in the double range-separated hybrid HISS are single points on HSE06's structures. A charge's periodic images are removed by this study's own solution of Komsa and Pasquarello's model for layered dielectrics. A band edge is the bulk's in the same functional, lined up by the potential in its layer. Every functional's start, top and end were solved with a search for lower electronic states. This is one step at one site of one model, and another mechanism can be lower. The energies have no vibrations, tunnelling or temperature.", "known_errors": "Against 10 measured activation energies of H₂'s reaction with dangling bonds and of the H's loss, with zero-point terms, HSE06 was 0.35 eV off on average (16% of their size). That missed our marks, but beat predicting no change between like cases. The others' mean misses were: HISS 0.36 eV (17%), r²SCAN 0.39 eV (18%). At the Si and Ge of a channel, its barriers counted from H₂ in the gas were on average 0.33 eV too low (21%), and its energies to free an H atom 0.48 eV too high (18%). Some of the measured barriers count from H₂ dissolved in the oxide, which could move that first error by 0.1 eV (6%) either way. Those are all in Si, SiGe, SiC or SiO₂, and no other material's, passivant's or step's energy was checked. This stack's HSE06 barrier for holes from Si into amorphous Al₂O₃, as a mean over its interfaces, is 0.44 eV (14%) under the median of 4 laboratories' measurements, which span 0.8 eV. This stack's HSE06 barrier for electrons from the valence edge of Si into amorphous Al₂O₃, as a mean over its interfaces, is 0.74 eV (22%) under the median of 2 laboratories' measurements. In 162 cases drawn at random, a wider search from another seed found a top over 0.1 eV lower in r²SCAN for 11, by up to 1.05 eV (65% of its barrier). In 124 cases, VASP's r²SCAN barrier on the same structures differed by 0.01 eV on average (0.9%).", "notes": ["In HSE06, HISS and r²SCAN the start has a hole in the stack's own bands, or on atoms further from the site. Its energy then may depend on this thin cell, so no barrier or reaction energy uses it."], "conventions": "The reaction energy is the end's less the start's. Each is this route's own local minimum, with the reactants or the products side by side, and their lowest form can lie well under it. Atoms keep their numbers in the clean stack, but for added ones and the site's own H, which follow those, and z runs across the layers. Each near atom is given in one periodic image, so a bond may cross the cell's edge. An IAO charge is an atom's charge in our DFT code's intrinsic atomic orbitals. This thin cell's gap is wider than the bulk's, so it can hold a carrier on atoms that it would leave in a thick layer.", "bonds_in_HSE06": {"broken": ["Si2–H256", "Si7–Si10"], "formed": ["Si7–H256", "Si10–H256"]}, "reverse_barrier_eV": {"HSE06": 0.59, "HISS": 0.73, "r²SCAN": 0.56}, "eV over the neutral passivated site alone and a hole at the valence edge of Si": {"top": {"HSE06": 2.31, "HISS": 2.33, "r²SCAN": 2.43}, "end": {"HSE06": 1.72, "HISS": 1.6, "r²SCAN": 1.87}}, "paths": {"HSE06": {"distance_along_it_angstrom": [0.0, 0.52, 1.2, 1.8, 2.44, 3.19, 3.88], "uncorrected_energy_eV": [0.0, 0.1, 0.92, 1.68, 2.03, 1.57, 1.43], "lengths_angstrom": {"Si2–H256": [1.49, 1.48, 1.48, 1.55, 1.97, 2.63, 3.06], "Si7–Si10": [2.37, 2.37, 2.39, 2.4, 2.57, 2.96, 3.12], "Si7–H256": [3.91, 3.54, 2.96, 2.63, 2.06, 1.65, 1.63], "Si10–H256": [3.05, 2.88, 2.31, 1.82, 1.56, 1.56, 1.57]}}, "r²SCAN": {"distance_along_it_angstrom": [0.0, 0.59, 1.28, 1.83, 2.48, 3.21, 3.95], "uncorrected_energy_eV": [0.0, 0.11, 0.98, 1.82, 2.16, 1.75, 1.59], "lengths_angstrom": {"Si2–H256": [1.49, 1.49, 1.49, 1.56, 1.99, 2.63, 3.09], "Si7–Si10": [2.37, 2.37, 2.4, 2.4, 2.57, 2.96, 3.12], "Si7–H256": [3.88, 3.49, 2.92, 2.62, 2.04, 1.65, 1.63], "Si10–H256": [3.04, 2.86, 2.28, 1.81, 1.56, 1.56, 1.57]}}}, "hydrogen's_vibrations_in_r²SCAN": {"moving_atoms_with_all_others_held": ["H256"], "harmonic_modes_per_cm": {"start": [640, 826, 2119], "top": ["588i", 647, 1804], "end": [561, 726, 2038]}, "zero_point_energy_to_add_eV": {"barrier": {"H": -0.07, "D": -0.05}, "reverse_barrier": {"H": -0.054, "D": -0.038}, "reaction_energy": {"H": -0.016, "D": -0.011}}}, "rates": {"about": "Estimates as (kT/h) exp(−barrier/kT), with any zero-point term above, and with no entropy or tunnelling. They are for atoms that already lie as at that end, so the supply of a reactant isn't in them. A barrier under 0.15 eV has none, nor has a path with no top between its ends, or an end that is held or that lies over a dip. The isotope ratio is from the harmonic partition functions of the modes above. An error of 0.1 eV is a factor of 18 at 125 °C, and of 6 at 400 °C.", "reverse at 125 °C": {"log10_per_second": {"HSE06": 6.1, "HISS": 4.4, "r²SCAN": 6.5}, "spread_in_decades": 2.1, "rate_over_that_with_D_for_every_moving_H": 1.8}, "reverse at 400 °C": {"log10_per_second": {"HSE06": 9.1, "HISS": 8.1, "r²SCAN": 9.4}, "spread_in_decades": 1.3, "rate_over_that_with_D_for_every_moving_H": 1.6}}, "electrons_in_HSE06": {"gap of Si, eV": 1.13, "start": {"iao_charges": {"H256": -0.12, "Si2": 0.68, "Si7": 1.11, "Si10": -0.16}, "hirshfeld_spins": {"Si74": 0.02, "Si100": 0.02, "Si92": 0.02, "Si84": 0.02}}, "top": {"iao_charges": {"H256": 0.03, "Si2": 0.58, "Si7": 1.16, "Si10": -0.02}, "hirshfeld_spins": {"Si2": 0.52, "Si10": 0.09}, "localised orbitals over the valence edge of Si": [{"eV": -0.74, "spin": "up", "filling": 1.0, "largest_shares": {"Si2": 0.16, "Si10": 0.04, "Si9": 0.03, "Si17": 0.02}}, {"eV": 0.86, "spin": "down", "filling": 0.0, "largest_shares": {"Si2": 0.33, "Si10": 0.1, "H256": 0.07, "Si9": 0.06}}]}, "end": {"iao_charges": {"H256": -0.16, "Si2": 0.54, "Si7": 1.3, "Si10": 0.15}, "hirshfeld_spins": {"Si2": 0.53, "Si10": 0.09}, "localised orbitals over the valence edge of Si": [{"eV": -0.76, "spin": "up", "filling": 1.0, "largest_shares": {"Si2": 0.15, "Si10": 0.04, "Si9": 0.03, "Si17": 0.02}}, {"eV": 0.81, "spin": "down", "filling": 0.0, "largest_shares": {"Si2": 0.34, "Si10": 0.12, "Si9": 0.06}}]}}, "ends_in_HSE06": {"start": [{"atom": "H256", "bonds_angstrom": {"Si2": 1.486}}, {"atom": "Si2", "bonds_angstrom": {"H256": 1.486, "O116": 1.658, "Si10": 2.315, "Si9": 2.351}, "bond_angles_degrees": [104.7, 108.6, 110.2, 110.4, 110.8, 112.1]}, {"atom": "Si7", "bonds_angstrom": {"O125": 1.603, "O118": 1.638, "Si10": 2.368, "Si15": 2.39}, "bond_angles_degrees": [103.6, 104.7, 106.7, 110.5, 111.2, 120.0]}, {"atom": "Si10", "bonds_angstrom": {"Si2": 2.315, "Si20": 2.337, "Si21": 2.368, "Si7": 2.368}, "bond_angles_degrees": [101.1, 102.9, 106.3, 110.6, 115.7, 118.4]}], "end": [{"atom": "H256", "bonds_angstrom": {"Si10": 1.569, "Si7": 1.634}, "bond_angles_degrees": [153.3]}, {"atom": "Si2", "bonds_angstrom": {"O116": 1.644, "Si10": 2.317, "Si9": 2.339}, "bond_angles_degrees": [102.0, 110.0, 111.0]}, {"atom": "Si7", "bonds_angstrom": {"O125": 1.577, "O118": 1.6, "H256": 1.634, "Si15": 2.349}, "bond_angles_degrees": [95.3, 96.8, 107.9, 108.6, 115.6, 127.8]}, {"atom": "Si10", "bonds_angstrom": {"H256": 1.569, "Si2": 2.317, "Si20": 2.339, "Si21": 2.346}, "bond_angles_degrees": [99.1, 102.3, 105.4, 105.8, 119.7, 121.5]}]}, "near_atoms_in_HSE06_angstrom": {"start": {"H256": [-0.67, -1.73, -0.92], "Si10": [0.09, 0.07, 1.43], "Si2": [-1.47, -1.09, 0.16], "Si7": [1.08, 1.65, -0.02], "O125": [1.46, 0.99, -1.43], "O116": [-2.58, -0.04, -0.47], "O118": [0.0, 2.82, -0.42], "Al229": [0.96, 0.81, -3.06], "Si21": [1.5, -1.43, 2.59], "Si20": [-1.31, 1.39, 2.76], "O165": [-0.72, 0.69, -3.64], "O179": [1.56, -0.81, -3.51], "O147": [-2.4, -1.87, -2.61], "Si3": [-3.79, 1.02, -0.02], "Si15": [2.78, 2.7, 1.29], "Si9": [-2.6, -2.72, 1.42], "Si4": [-0.99, 3.98, 0.17], "Al253": [-2.14, -0.39, -3.68], "Al145": [-1.34, -3.04, -3.52], "Si25": [-2.64, -0.02, 4.09], "Si26": [0.14, -2.73, 4.04], "O217": [0.39, -3.23, -3.68], "Si17": [-4.02, -1.41, 2.78], "Si23": [1.52, 4.0, 2.82], "O123": [1.65, -4.57, -1.62], "Al182": [-4.07, -2.5, -2.31], "Si1": [-4.21, -3.82, 0.12], "Si8": [3.72, 4.49, 0.1], "H126": [4.14, 4.11, -1.27]}, "top, those over 0.1 Å from the start": {"H256": [0.0, 0.0, 0.0], "Si10": [0.07, 0.03, 1.55], "Si2": [-1.59, -1.15, 0.16], "O116": [-2.64, -0.02, -0.37]}, "end, those over 0.1 Å from the start": {"H256": [0.83, 0.61, 0.65], "Si10": [-0.12, -0.2, 1.6], "Si2": [-1.6, -1.17, 0.11], "Si7": [1.26, 1.94, -0.2], "O125": [1.56, 1.17, -1.54], "Si21": [1.49, -1.53, 2.68], "Si15": [2.81, 2.77, 1.36], "Si26": [0.1, -2.79, 4.11]}}, "run_times": ["r²SCAN relaxation in our DFT code (255 atoms): 63 s on 16 vCPUs (AMD EPYC).", "r²SCAN single point with a search for lower states in our DFT code, 4 runs (255 atoms): 123 to 344 s each on 16 vCPUs (AMD EPYC, AMD EPYC 9755, Intel Xeon, Intel Xeon 6975P-C).", "sketches of the reaction's routes from a model of springs: 4 s on 2 vCPUs (Intel Xeon).", "searches for saddles and their ends with a learned potential, and not DFT (255 atoms): 11 s on one shared H100.", "r²SCAN single point in our DFT code, 4 runs (255 atoms): 63 to 176 s each on 16 vCPUs (AMD EPYC, Intel Xeon).", "r²SCAN relaxation of a reaction's end in our DFT code, 8 runs (255 atoms): 110 to 378 s each on 16 vCPUs (AMD EPYC, Intel Xeon).", "r²SCAN elastic band in our DFT code (255 atoms): 4,018 s on 16 vCPUs (Intel Xeon).", "HSE06 relaxation in our DFT code (255 atoms): 289 s on 16 vCPUs (AMD EPYC).", "HSE06 single point with a search for lower states in our DFT code (255 atoms): 433 s on 32 vCPUs (AMD EPYC).", "HSE06 relaxation of a reaction's end in our DFT code, 2 runs (255 atoms): 682 to 2,345 s each on 16 vCPUs (AMD EPYC, AMD EPYC 9755).", "HSE06 elastic band in our DFT code (255 atoms): 8,281 s on 32 vCPUs (Intel Xeon).", "HSE06 single point with a search for lower states in our DFT code, 3 runs (255 atoms): 36 to 37 s each on one H100.", "HISS single point with a search for lower states in our DFT code, 3 runs (255 atoms): 47 to 48 s each on one H100.", "HISS single point with a search for lower states in our DFT code (255 atoms): 512 s on 32 vCPUs (AMD EPYC).", "r²SCAN displacements of hydrogen in our DFT code, 3 runs (255 atoms): 281 to 816 s each on 16 vCPUs (AMD EPYC, Intel Xeon, Intel Xeon Platinum 8259CL)."]}